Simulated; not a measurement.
{"formula": "Pb3O(OH)2I2", "space_group": "C2/m", "property": "relaxed structure and formation energy", "method": {"name": "r²SCAN", "program": "dft", "known_error": "On oxides and halides in our tests, it missed measured formation enthalpies by 0.07 eV per atom and volumes by 1% on average. Its competing phases and elements may have used any of our builds. Put on one zero, their energies agreed within 0.13 meV per atom in nine of ten, but about one magnetic run in fifty ended in another state."}, "notes": ["The values with spin–orbit coupling rest on a further run, with no atom moved. All the others leave it out. In our tests on four compounds of Pb, formation energies lay 0.12 eV per atom below measured enthalpies on average without the coupling, and 0.03 below with it.", "The hull is built from a list of measured and predicted phases of these elements, in the same method. Most of those were relaxed by a learned potential and then loosely by DFT, which in a few left the potential's cell as it was.", "Without spin–orbit coupling, which lowers free atoms of Tl, Pb, Bi and Po, the cohesive energy is too high.", "The formation energy leaves out zero-point energy, which matters with so much hydrogen.", "A label such as Pb1 counts that element's sites, in the structure's order.", "The formation energy is relative to fcc Pb, O₂ molecules, H₂ molecules and solid I₂.", "Our list of phases has no other structure of this formula, so none was compared.", "The gap in r²SCAN is typically 20 to 30% too narrow, by our tests.", "With spin–orbit coupling a gap in r²SCAN is usually too narrow, so it needn't be nearer the real one than the gap without."], "values": {"formation_energy_eV_per_atom": -1.082, "energy_above_hull_meV_per_atom": 15, "cohesive_energy_eV_per_atom": 3.5, "band_gap_eV": 2.7, "gap_is_direct": false, "least_direct_gap_eV": 2.96, "density_g_per_cm3": 6.32, "volume_Å3_per_atom": 24.32, "magnetic_order": "none", "formation_energy_with_spin_orbit_eV_per_atom": -0.994, "band_gap_with_spin_orbit_eV": 2.43, "least_direct_gap_with_spin_orbit_eV": 2.66, "dimensions_of_bonding": 3, "is_polar": false, "nearest_neighbours_Å": {"O–H": 0.97, "Pb–O": 2.34, "Pb–I": 3.23}, "neighbours": {"Pb1 and Pb3": "4 O at 2.34 to 2.54 Å, 1 Pb at 3.60 to 3.61 Å and 3 I at 3.63 to 3.76 Å [more I from 4.03 Å]", "Pb2": "2 O at 2.36 Å (75° apart) and 4 I (1 at 3.23, 1 at 3.26 and 2 at 3.54 Å)", "O1": "4 Pb (2 at 2.34 and 2 at 2.36 Å)", "O2": "1 H at 0.97 Å and 3 Pb (1 at 2.36, 1 at 2.51 and 1 at 2.54 Å)", "H": "1 O at 0.97 Å, facing 1 I at 3.72 Å (O–H···I 124°, beyond van der Waals contact)", "I1": "3 Pb (1 at 3.26 and 2 at 3.54 Å)", "I2": "7 Pb (1 at 3.23 and 6 at 3.63 to 3.76 Å)"}, "lowest_mixture_of_other_formulas": [{"formula": "Pb(OH)I", "space_group": "Pnma", "share_of_atoms": 0.6, "formation_energy_eV_per_atom": -1.051, "structure_is_from": "the Materials Project"}, {"formula": "Pb3O2(OH)I", "space_group": "Pmc2_1", "share_of_atoms": 0.4, "formation_energy_eV_per_atom": -1.167, "structure_is_by_analogy": true}], "energy_above_that_mixture_meV_per_atom": 15}, "structure": {"cell": {"a": 13.623, "b": 6.027, "c": 12.373, "beta": 106.72}, "sites": [["Pb", "4i", 0.0613, 0, 0.889], ["Pb", "4i", 0.2027, 0, 0.351], ["Pb", "4i", 0.3818, 0, 0.8866], ["O", "4g", 0, 0.2485, 0], ["O", "8j", 0.0717, 0.238, 0.2486], ["H", "8j", 0.0362, 0.3018, 0.2984], ["I", "4i", 0.1549, 0, 0.5942], ["I", "4i", 0.2879, 0, 0.1331]], "relaxed_in": "r²SCAN", "before_relaxation": {"source": "a calculated one from the Open Quantum Materials Database", "space_group": "C2/m", "cell": {"a": 13.86, "b": 5.969, "c": 12.108, "beta": 106.41}, "sites": [["Pb", "4i", 0.0584, 0, 0.8816], ["Pb", "4i", 0.2101, 0, 0.3553], ["Pb", "4i", 0.3795, 0, 0.8873], ["O", "4g", 0, 0.249, 0], ["O", "8j", 0.0771, 0.2398, 0.2553], ["H", "8j", 0.0468, 0.3059, 0.3111], ["I", "4i", 0.1511, 0, 0.5979], ["I", "4i", 0.2845, 0, 0.1284]]}}, "notes_on_the_results": {"notes": ["DFT reaches this structure both by itself and after a learned potential has taken the relaxation's first steps. No distortion of lower symmetry was looked for, except any that an order of spins or orbitals brings, so the crystal may be unstable against one.", "Through its 4 O and 3 I, Pb1 shares faces with 3 Pb, edges with 6 Pb, and corners with 7 Pb. Through its 2 O and 4 I, Pb2 shares edges with 5 Pb, and corners with 6 Pb (Pb–I–Pb 106 to 180°). Through its 4 O and 3 I, Pb3 shares faces with 3 Pb, edges with 7 Pb, and corners with 5 Pb.", "No moments survive from a start with parallel spins.", "The band gap is indirect, from a point near k = (0.08, 0.57, 0.03) to the zone-boundary point k = (0, 0, 0.5). The least direct gap lies at the zone-boundary point k = (0, 0, 0.5). Here k is in the reciprocal axes of the conventional cell."]}, "run_times": {"relaxation_and_ground_state": ["r²SCAN single point, 3 runs (20 atoms): from 11 s (15 k-points) to 28 s (24 k-points, spin-polarised) on 4 vCPUs (AMD EPYC), summing to 66 s.", "r²SCAN relaxation, 4 runs (20 atoms): from 11 s (15 k-points, 6 steps) to 18 s (24 k-points, 9 steps) on 16 vCPUs (AMD EPYC), summing to 55 s.", "r²SCAN single point with band energies, 2 runs (20 atoms, 24 k-points): 11 s (bands at 25 k-points) and 16 s (bands at 65 k-points) on 16 vCPUs (AMD EPYC).", "r²SCAN+SOC single point with band energies, 2 runs (20 atoms, 15 k-points): 21 s (bands at 10 k-points) and 27 s (with a search for the band edges over many further k-points) on 16 vCPUs (AMD EPYC).", "Together these used 39 vCPU-minutes."]}}